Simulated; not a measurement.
{"formula": "Hf5MoN6", "space_group": "C2/m", "property": "optical response and colour of a metal", "method": {"name": "r²SCAN", "program": "dft", "known_error": "In our tests on 21 metals, its reflectance near 633 nm missed the measured one by 4 percentage points in the median, but by 19 to 28 in copper, TiN and AuAl₂, and in an earlier test by 38 in VN."}, "notes": ["The spectrum is that of independent particles, without local fields or spin–orbit coupling. The free electrons' damping isn't calculated, but taken as 0.1 eV. The transitions between bands are smeared by 0.1 eV, and their lifetimes, which would smooth peaks and dips, are left out.", "A reflectance is a flat surface's at normal incidence, and the colour is that of its mirror reflection in daylight. They and ε are means over polarisations. The film is free-standing and has that mean ε, and the sunlight is AM1.5G. The sphere is far smaller than the wavelength, and a value for a range is a mean over photon energy.", "The lowest plasmon is taken as the first energy at which ε₁ rises through zero with an ε₂ under 2, or under 5 if that zero is sharp. The strongest peak of energy loss can lie far higher."], "structure": {"cell": {"a": 5.514, "b": 9.551, "c": 5.49, "beta": 109.17}, "sites": [["Hf", "2a", 0, 0, 0], ["Hf", "4g", 0, 0.3427, 0], ["Hf", "4h", 0, 0.1658, 0.5], ["Mo", "2d", 0, 0.5, 0.5], ["N", "4i", 0.2394, 0, 0.747], ["N", "8j", 0.2434, 0.1723, 0.2439]], "relaxed_in": "r²SCAN", "starting_structure": "a calculated one from the Alexandria database"}, "values": {"unscreened_plasma_energy_of_free_electrons_eV": 5.3, "least_unscreened_plasma_energy_over_polarisations_eV": 4.16, "polarisation_of_plasmon_and_onset": "in the direction in which the crystal conducts best", "lowest_plasmon_eV": 3.7, "interband_onset_eV": null, "width_of_clear_window_above_plasmon_eV": 0.0, "reflectance_percent": {"450 nm": 66, "550 nm": 69, "633 nm": 72, "650 nm": 72}, "permittivity_at_633_nm": {"ε1": -17, "ε2": 27}, "interband_ε2": {"0.5 eV": 13, "0.75 eV": 6.7, "1 eV": 11, "1.25 eV": 30, "1.5 eV": 40, "2 eV": 24, "3 eV": 6.3, "5 eV": 3.8}, "plasmonic_quality_−ε1/ε2_at_633_nm": 0.62, "colour_CIELAB": {"L*": 87, "a*": 0, "b*": 3, "C*": 3}, "sunlight_absorbed_by_an_opaque_piece_percent": 34, "daylight_through_a_10_nm_film_percent": 22, "width_of_hyperbolic_range_eV": 0.25, "absorption_of_a_small_sphere_in_water_um2_per_um3": {"400 to 700 nm": 20, "700 to 1350 nm": 3.4}, "mean_interband_ε2_from_800_to_2500_nm": 19}, "ground_state": {"method": "r²SCAN", "program": "dft", "energy_above_hull_meV_per_atom": 105, "magnetic_order": "none"}, "notes_on_the_results": {"notes": ["The free electrons' plasma energy is 5.30 eV (6.6 at 30° from c, 4.8 at 49° from a and 4.2 along b). The plasmon is given for light polarised in the direction in which the crystal conducts best. That polarisation's ε₁ first rises through zero at 1.16 eV, but with an ε₂ of 14 that is too damped to count as a plasmon. The lowest zero that is sharp, or has little loss, is the plasmon at 3.70 eV.", "Up to 8 eV, the mean ε₂ of the transitions between bands has a local peak of 47 at 1.6 eV. For light polarised in the direction in which the crystal conducts best, the ε₂ of the transitions between bands is already over 1 at 0.3 eV, the lowest energy that is looked at, so no onset is given. It is over 1 at the plasmon, so no clear window, in which it would stay under 1, opens there.", "Between 0.5 and 5 eV, a small sphere of it in water absorbs with its most prominent peak at 3.44 eV, where its cross-section for each volume is 91 μm² per μm³ and ε is −1.9 + 2.4i for the polarisation that absorbs most. The sphere's plasmon needs ε₁ near −3.5 and a small ε₂.", "From 0.84 eV to 1.09 eV the crystal is hyperbolic: ε₁ is negative for one polarisation and positive for another, and in both larger in size than ε₂. The loss matters least at 1.00 eV, where ε is −22 + 8.9i at 30° from c and 26 + 14i along b. Its lower end is set by the positive ε₁, and just beyond it ε is 9.6 + 10i along b. Its upper end is set by the negative ε₁, and just beyond it ε is −8.4 + 9.9i at 31° from c."]}, "run_times": {"this_property": ["r²SCAN single point with independent-particle optics (12 atoms, 8×8×8 k-mesh, 75 empty bands): 55 min on 16 vCPUs (AMD EPYC)."]}}